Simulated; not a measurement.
{"formula": "RhPt2Al4", "space_group": "R-3m", "property": "optical response and colour of a metal", "method": {"name": "r²SCAN", "program": "dft", "known_error": "In our tests on 21 metals, its reflectance near 633 nm missed the measured one by 4 percentage points in the median, but by 19 to 28 in copper, TiN and AuAl₂, and in an earlier test by 38 in VN."}, "notes": ["The spectrum is that of independent particles, without local fields or spin–orbit coupling. The free electrons' damping isn't calculated, but taken as 0.1 eV. The transitions between bands are smeared by 0.1 eV, and their lifetimes, which would smooth peaks and dips, are left out.", "A reflectance is a flat surface's at normal incidence, and the colour is that of its mirror reflection in daylight. They and ε are means over polarisations. The film is free-standing and has that mean ε, and the sunlight is AM1.5G. The sphere is far smaller than the wavelength, and a value for a range is a mean over photon energy. The dip is the lowest clear local minimum from 390 to 750 nm, and its place is only rough.", "The lowest plasmon is taken as the first energy at which ε₁ rises through zero with an ε₂ under 2, or under 5 if that zero is sharp. The strongest peak of energy loss can lie far higher. Over 8 eV ε₁ often grazes zero, so the plasmon can be many eV wide, and another zero could have counted. Its energy hasn't been tested against measurement."], "structure": {"cell": {"a": 4.22, "c": 20.546}, "sites": [["Rh", "3a", 0, 0, 0], ["Pt", "6c", 0, 0, 0.2509], ["Al", "6c", 0, 0, 0.1285], ["Al", "6c", 0, 0, 0.3791]], "relaxed_in": "r²SCAN", "starting_structure": "a guess, made by putting other elements into another crystal's structure, and relaxing or resizing it with learned potentials"}, "values": {"unscreened_plasma_energy_of_free_electrons_eV": 4.85, "least_unscreened_plasma_energy_over_polarisations_eV": 3.58, "polarisation_of_plasmon_and_onset": "across c", "lowest_plasmon_eV": 20.37, "interband_onset_eV": null, "reflectance_percent": {"450 nm": 47, "550 nm": 60, "633 nm": 58, "650 nm": 57}, "permittivity_at_633_nm": {"ε1": -1.2, "ε2": 24}, "dip_in_reflectance": {"wavelength_nm": 740, "reflectance_percent": 53}, "interband_ε2": {"0.5 eV": 11, "0.75 eV": 19, "1 eV": 29, "1.25 eV": 23, "1.5 eV": 20, "2 eV": 24, "3 eV": 7.0, "5 eV": 8.0}, "plasmonic_quality_−ε1/ε2_at_633_nm": 0.05, "colour_CIELAB": {"L*": 81, "a*": -4, "b*": 11, "C*": 12}, "sunlight_absorbed_by_an_opaque_piece_percent": 44, "daylight_through_a_10_nm_film_percent": 25, "width_of_hyperbolic_range_eV": 0.0, "absorption_of_a_small_sphere_in_water_um2_per_um3": {"400 to 700 nm": 22, "700 to 1350 nm": 5.8}, "mean_interband_ε2_from_800_to_2500_nm": 21}, "ground_state": {"method": "r²SCAN", "program": "dft", "energy_above_hull_meV_per_atom": 0, "magnetic_order": "none"}, "notes_on_the_results": {"notes": ["The free electrons' plasma energy is 4.85 eV (5.4 across c and 3.6 along c). The plasmon is given for light polarised across c, where the crystal conducts best. That polarisation's ε₁ first rises through zero at 1.60 eV, but with an ε₂ of 20 that is too damped to count as a plasmon. The lowest zero that is sharp, or has little loss, is the plasmon at 20.37 eV.", "Up to 8 eV, the mean ε₂ of the transitions between bands has local peaks of 29 at 1.0 eV, 24 at 1.9 eV and 9.3 at 3.8 eV. For light polarised across c, the ε₂ of the transitions between bands is already over 1 at 0.3 eV, the lowest energy that is looked at, so no onset is given. A clear window, in which it stays under 1 just above the plasmon, is looked for only where the plasmon lies under 5 eV.", "At 633 nm, by axis, ε is −3.5 + 23i across c and 3.5 + 28i along c.", "Between 0.5 and 5 eV, a small sphere of it in water absorbs with its most prominent peak at 2.84 eV, where its cross-section for each volume is 38 μm² per μm³ and ε is −1.1 + 6.7i for the polarisation that absorbs most. By 5 eV that cross-section has risen further, to 49. The sphere's plasmon needs ε₁ near −3.5 and a small ε₂.", "From 0.65 eV to 1.59 eV, ε₁ is negative for one polarisation and positive for another, and that is the widest of several such stretches. But to count as hyperbolic it has to be larger in size than ε₂ in both, and no such range is 0.05 eV wide. Within that stretch it comes nearest at 0.78 eV, where ε is −13 + 28i across c and 11 + 22i along c."]}, "run_times": {"this_property": ["r²SCAN single point with independent-particle optics (7 atoms, 500 k-points, 48 empty bands): 21 min on 4 vCPUs (AMD EPYC)."]}}